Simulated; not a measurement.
{"formula": "Tl2Dy2ZrSe6", "space_group": "C2/m", "property": "band gap", "method": {"name": "HSE06, without phonons or spin–orbit coupling, but for the values that name the coupling", "program": "our DFT code", "known_error": "In our tests on six semiconductors with 4f electrons in the core, HSE06's gap was narrower than the measured one, mostly an edge of absorption, by 0.35 eV on average and by up to 0.6."}, "notes": ["Real 4f levels can lie within the gap, and absorb light below it.", "Coordinates of k are in the reciprocal axes of the conventional cell.", "The remaining notes are on the crystal's structure and ground state.", "Dy is calculated as trivalent, with its 4f electrons held in the core, so their moment and levels are left out. Its PAW file is pslibrary's, regenerated with an added f projector that was set by agreement with VASP.", "The ground state's values with spin–orbit coupling are our DFT code's without it, plus the changes that VASP finds in r²SCAN, since our DFT code can't add it with our PAW files that hold 4f electrons in the core."], "structure": {"cell": {"a": 6.969, "b": 12.045, "c": 8.061, "beta": 107.25}, "sites": [["Tl", "4g", 0, 0.1698, 0], ["Dy", "4h", 0, 0.3326, 0.5], ["Zr", "2c", 0, 0, 0.5], ["Se", "4i", 0.2491, 0, 0.2959], ["Se", "8j", 0.2302, 0.1584, 0.7034]], "relaxed_in": "r²SCAN+rVV10", "starting_structure": "a calculated one from the Alexandria database"}, "values": {"band_gap_eV": 1.48, "gap_type": "indirect", "valence_top_at": "zone-boundary point k = (0, 0, 0.5)", "conduction_bottom_at": "zone-boundary point k = (0, 1, 0)", "least_direct_gap_eV": 2.11, "least_direct_gap_at": "zone-boundary point k = (0, 0, 0.5)", "band_gap_with_spin_orbit_eV": 1.43, "least_direct_gap_with_spin_orbit_eV": 2.04}, "ground_state": {"method": "r²SCAN+rVV10", "program": "our DFT code", "energy_above_hull_meV_per_atom": 18, "band_gap_eV": 1.14, "band_gap_with_spin_orbit_eV": 1.09, "magnetic_order_without_4f_moments": "none"}, "notes_on_the_results": {"notes": ["The gap with spin–orbit coupling is HSE06's, less the 0.05 eV that the coupling takes from the gap in VASP's r²SCAN on this structure. That is only an estimate. The least direct gap with it is estimated in the same way. The coupling can't be added in our DFT code, since our PAW files with 4f electrons in the core are only scalar-relativistic."]}, "run_times": {"this_property": ["Our DFT code, HSE06 single point with band energies (11 atoms, 48 k-points, bands at 5 k-points): 1.9 min on 16 vCPUs (AMD EPYC)."]}}